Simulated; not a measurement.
{"formula": "NaBr·2H2O", "space_group": "P2_1/c", "property": "point defect", "of": {"defect": "Gd on Na's site"}, "method": {"name": "HSE06 supercell at one k-point, with the atoms held where r²SCAN+rVV10 left them after a search in PBEsol, and corrected for its size, with the 4f electrons of Gd held in the core, as many as Gd³⁺ has", "program": "VASP 6.6.1, with our DFT code for the band gap and the permittivities, and pydefect 0.10.1 for the correction", "known_error": "This sort of defect wasn't checked systematically, but donors' levels deeper than 0.1 eV were 0.3 eV from measured ones on average, and anion vacancies' 0.5 eV; any level at which the 4f shell of Gd gains or loses an electron is missing, and so is any charge that needs one."}, "notes": ["Charges from +2 to 0 were calculated, in a supercell of 96 atoms whose images lie 10.3 Å apart. There, at one mean-value k-point, away from Γ, VASP relaxed 13 defect structures with PBEsol, and then, with r²SCAN+rVV10, the best at each charge that the defect held. A relaxation stops, often at its first step in the second functional, once it is predicted to gain under 4 meV more in the first or 8 meV in the second, and that gain is counted. One that runs out of steps may have up to 50 meV left. The size correction (after Kumagai and Oba) uses a static permittivity of 4.0 to 5.4 by axis.", "Only the nearest neighbours are listed, so longer bonds may be left out.", "The remaining notes are on the crystal's structure and ground state.", "The gap in r²SCAN+rVV10 is typically 20 to 30% too narrow, by our tests."], "caution": "Some of these results are doubtful; see the notes after them.", "structure": {"cell": {"a": 6.553, "b": 10.271, "c": 6.637, "beta": 115.31}, "sites": [["Na", "4e", 0.0099, 0.1674, 0.4533], ["O", "4e", 0.2073, 0.6851, 0.8303], ["O", "4e", 0.2211, 0.0115, 0.7234], ["H", "4e", 0.2183, 0.5969, 0.7807], ["H", "4e", 0.2434, 0.0405, 0.8714], ["H", "4e", 0.3609, 0.7036, 0.9373], ["H", "4e", 0.3707, 0.5135, 0.2392], ["Br", "4e", 0.2948, 0.1195, 0.2182]], "relaxed_in": "r²SCAN+rVV10", "starting_structure": "a calculated one from the Materials Project"}, "values": {"host_band_gap_eV": 5.74, "stable_charges": [2, 1, 0], "further_charges_may_be_stable": true, "transition_levels": [{"charges": "+2/+1", "above_valence_band_eV": 4.21, "below_conduction_band_eV": 1.53}, {"charges": "+1/0", "above_valence_band_eV": 5.42, "below_conduction_band_eV": 0.32}]}, "ground_state": {"method": "r²SCAN+rVV10", "program": "our DFT code", "energy_above_hull_meV_per_atom": 0, "magnetic_order": "none"}, "notes_on_the_results": {"notes": ["VASP then ran HSE06 on three of the defect's structures and on the perfect cell, with the atoms held. Those are the states that were stable in r²SCAN or might become so, and the hybrid hasn't tested any other charge. The valence-band top is the perfect cell's highest level, moved by r²SCAN's step from its k-point to the true top, and the gap of 5.7 eV is HSE06's by our DFT code.", "As the Fermi level rises through the gap, the defect's charge goes from +2 to +1, then 0. (+2/+1) lies 4.21 eV above the valence-band top and 1.53 eV below the conduction-band bottom. (+1/0) lies 5.42 eV above the valence-band top and 0.32 eV below the conduction-band bottom. No negative state was found to be stable in the gap.", "Counting from the valence-band top, the study from r²SCAN+rVV10's energies, in the same gap, has (+2/+1) at 4.11 eV; (+1/0) at 5.14 eV.", "At a charge of +2, it has 4 O at 2.31 to 2.36 Å, 2 Br at 2.80 Å and 4 H at 2.82 to 2.91 Å, where Na had 4 O at 2.35 to 2.42 Å, 4 H at 2.76 to 2.85 Å and 2 Br at 2.93 Å. At a charge of +1, with one unpaired electron and 84% of the atoms' spin on one Gd, it has 4 O at 2.37 to 2.48 Å, 5 H at 2.84 to 3.02 Å and 2 Br at 2.87 to 2.93 Å, where Na had 4 O at 2.35 to 2.42 Å, 4 H at 2.76 to 2.85 Å and 2 Br at 2.93 Å, and lies 0.3 Å off the site. At a charge of 0, it has 6 H at 2.33 to 3.00 Å, 4 O at 2.35 to 2.51 Å and 2 Br at 2.87 to 3.02 Å, where Na had 4 O at 2.35 to 2.42 Å, 4 H at 2.76 to 2.85 Å and 2 Br at 2.93 Å, and lies 0.5 Å off the site, and 3 H atoms have moved 0.9 to 1.0 Å off their sites.", "The 4f electrons of Gd are held in the core, so any band edge, level or trapping that they would bring is left out. No run was made at a negative charge, since the search stops where PBEsol shows no level of the defect's own for more electrons, so such a state isn't ruled out.", "HSE06 often makes so wide a gap too narrow, by a few tenths of an eV or, in the widest, by over 2 eV, so levels may lie further from one edge or both than is given, and one just inside the true gap may be missed."]}, "run_times": {"this_property": ["Our DFT code, r²SCAN single point (32 atoms, 24 k-points): 12 s on 4 vCPUs (AMD EPYC).", "Our DFT code, r²SCAN single point (32 atoms, 96 k-points): 10 s on 16 vCPUs (AMD EPYC).", "Our DFT code, r²SCAN single point with band energies, 3 runs (32 atoms, 24 k-points): from 6 s (bands at 20 k-points) to 9 s (bands at 86 k-points) on 16 vCPUs (AMD EPYC), summing to 23 s.", "Our DFT code, HSE06 single point with band energies (32 atoms, 20 k-points, bands at 2 k-points): 92 s on 16 vCPUs (Intel Xeon).", "Our DFT code, r²SCAN single point with band energies (32 atoms, 48 k-points, bands at 4 k-points): 5 s on 16 vCPUs (AMD EPYC).", "Our DFT code, r²SCAN DFPT Γ-point phonons, permittivity and Born charges with their ground state (32 atoms, 24 k-points, further k-points of its own for the field's response): 45 s on 16 vCPUs (Intel Xeon).", "pydefect, finite-size charge corrections, 11 runs: 2 to 3 s each on 4 vCPUs, summing to 24 s.", "Its runs, timed or not, include those on the perfect crystal, and the semilocal search for the defect's structures."]}}